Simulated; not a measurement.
{"formula": "Sr2In3Ge2", "space_group": "C2/m", "property": "optical response and colour of a metal", "method": {"name": "r²SCAN", "program": "dft", "known_error": "In our tests on 21 metals, its reflectance near 633 nm missed the measured one by 4 percentage points in the median, but by 19 to 28 in copper, TiN and AuAl₂, and in an earlier test by 38 in VN."}, "notes": ["The spectrum is that of independent particles, without local fields or spin–orbit coupling. The free electrons' damping isn't calculated, but taken as 0.1 eV. The transitions between bands are smeared by 0.1 eV, and their lifetimes, which would smooth peaks and dips, are left out.", "A reflectance is a flat surface's at normal incidence, and the colour is that of its mirror reflection in daylight. They and ε are means over polarisations. The film is free-standing and has that mean ε, and the sunlight is AM1.5G. The sphere is far smaller than the wavelength, and a value for a range is a mean over photon energy.", "The lowest plasmon is taken as the first energy at which ε₁ rises through zero with an ε₂ under 2, or under 5 if that zero is sharp. The strongest peak of energy loss can lie far higher. Over 8 eV ε₁ often grazes zero, so the plasmon can be many eV wide, and another zero could have counted. Its energy hasn't been tested against measurement."], "structure": {"cell": {"a": 11.289, "b": 4.558, "c": 7.456, "beta": 100.38}, "sites": [["Sr", "4i", 0.376, 0, 0.6696], ["In", "2a", 0, 0, 0], ["In", "4i", 0.3138, 0, 0.1374], ["Ge", "4i", 0.0877, 0, 0.6291]], "relaxed_in": "r²SCAN", "starting_structure": "a calculated one from the Alexandria database"}, "values": {"unscreened_plasma_energy_of_free_electrons_eV": 4.15, "least_unscreened_plasma_energy_over_polarisations_eV": 3.72, "polarisation_of_plasmon_and_onset": "in the direction in which the crystal conducts best", "lowest_plasmon_eV": 12.06, "interband_onset_eV": null, "reflectance_percent": {"450 nm": 62, "550 nm": 62, "633 nm": 60, "650 nm": 60}, "permittivity_at_633_nm": {"ε1": -5.7, "ε2": 21}, "interband_ε2": {"0.5 eV": 81, "0.75 eV": 53, "1 eV": 38, "1.25 eV": 33, "1.5 eV": 29, "2 eV": 21, "3 eV": 10, "5 eV": 4.3}, "plasmonic_quality_−ε1/ε2_at_633_nm": 0.27, "colour_CIELAB": {"L*": 83, "a*": -2, "b*": 0, "C*": 2}, "sunlight_absorbed_by_an_opaque_piece_percent": 35, "daylight_through_a_10_nm_film_percent": 21, "width_of_hyperbolic_range_eV": 0.0, "absorption_of_a_small_sphere_in_water_um2_per_um3": {"400 to 700 nm": 17, "700 to 1350 nm": 4.7}, "mean_interband_ε2_from_800_to_2500_nm": 44}, "ground_state": {"method": "r²SCAN", "program": "dft", "energy_above_hull_meV_per_atom": 88, "magnetic_order": "none"}, "notes_on_the_results": {"notes": ["The free electrons' plasma energy is 4.15 eV (4.4 at 21° from a, 4.3 along b and 3.7 at 11° from c). The plasmon is given for light polarised in the direction in which the crystal conducts best. With the transitions between bands, the lowest plasmon lies at 12.06 eV, where that polarisation's ε₁ rises through zero and ε₂, with the free electrons' part, is 0.23.", "For light polarised in the direction in which the crystal conducts best, the ε₂ of the transitions between bands is already over 1 at 0.3 eV, the lowest energy that is looked at, so no onset is given. A clear window, in which it stays under 1 just above the plasmon, is looked for only where the plasmon lies under 5 eV.", "At 633 nm, depending on the polarisation, the reflectance runs from 58 to 64%, a contrast of 7 points by the unrounded values.", "The absorption of a small sphere of it in water has no strong, clear peak between 0.5 and 5 eV, but rises to 119 μm² per μm³ by 5 eV. The sphere's plasmon needs ε₁ near −3.5 and a small ε₂."]}, "run_times": {"this_property": ["r²SCAN single point with independent-particle optics (7 atoms, 360 k-points, 180-point k-mesh for the optics, 107 bands, k·p interpolation between the k-points): 1.9 min on 4 vCPUs (AMD EPYC)."]}}